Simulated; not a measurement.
{"formula": "KMnPaO5", "space_group": "C2/c", "property": "electric field gradients and quadrupole couplings", "method": {"name": "r²SCAN+U (U = 1.7 eV on Mn)", "program": "dft", "known_error": "In our tests on 74 crystals, none a known magnet or with a U, 83 quadrupole couplings lay typically 10% from the measured ones, but small ones can be far off, and in four salts with nearly degenerate d orbitals Fe's Mössbauer splittings were mostly 1.6 to 3 times too large."}, "notes": ["The gradients are for atoms at rest. Vzz is the tensor's principal value of largest size. A coupling is the size of eQVzz/h, for the isotope's tabulated quadrupole moment Q (Stone, IAEA, INDC(NDS)-0833, 2021). A site's number counts its element's sites in the structure's order.", "Spin–orbit coupling is left out, which can move the gradients at and beside Pa. In our tests it moved some heavy elements' by next to nothing, and Bi's in Bi₂Se₃ by over half.", "The gradients are those of the magnetic state, whose order, uneven filling of the orbitals or slight distortion can give a site a gradient or an asymmetry that the structure's symmetry forbids. Where it makes a site's atoms differ, the largest is given. An NQR line leaves out the hyperfine field of that order, which would split it.", "The remaining notes are on the crystal's structure and ground state.", "Few compounds of Pa have been made, so a missing competing phase is likelier than usual.", "In our tests on oxides, the gap in r²SCAN with a U missed measured ones by 0.5 eV on average, and was about as often too wide as too narrow.", "r²SCAN+U can choose the wrong magnetic order, or give one to a crystal that really has none."], "caution": "Some of these results are doubtful; see the notes after them.", "structure": {"cell": {"a": 7.313, "b": 10.019, "c": 7.911, "beta": 115.41}, "sites": [["K", "4e", 0, 0.3325, 0.25], ["Mn", "4e", 0, 0.683, 0.25], ["Pa", "4a", 0, 0, 0], ["O", "4e", 0, 0.0752, 0.25], ["O", "8f", 0.0839, 0.2005, 0.6273], ["O", "8f", 0.1835, 0.4359, 0.8908]], "relaxed_in": "r²SCAN+U (U = 1.7 eV on Mn)", "starting_structure": "a calculated one from the Alexandria database"}, "values": {"sites": {"K": {"Vzz_1e21_V_per_m2": -3.41, "asymmetry": 1.0, "isotope": "39K", "quadrupole_coupling_size_MHz": 4.98, "highest_NQR_line_MHz": 2.87}, "Mn": {"Vzz_1e21_V_per_m2": 1.69, "asymmetry": 0.55, "Vzz_axis": "along b", "isotope": "55Mn", "quadrupole_coupling_size_MHz": 13.5, "highest_NQR_line_MHz": 3.85}, "Pa": {"Vzz_1e21_V_per_m2": null}, "O1": {"Vzz_1e21_V_per_m2": 0.77, "asymmetry": 0.52, "isotope": "17O", "quadrupole_coupling_size_MHz": 0.475, "highest_NQR_line_MHz": 0.136}, "O2": {"Vzz_1e21_V_per_m2": 6.2, "asymmetry": 0.44, "isotope": "17O", "quadrupole_coupling_size_MHz": 3.84, "highest_NQR_line_MHz": 1.11}, "O3": {"Vzz_1e21_V_per_m2": 6.41, "asymmetry": 0.45, "isotope": "17O", "quadrupole_coupling_size_MHz": 3.97, "highest_NQR_line_MHz": 1.15}}}, "ground_state": {"method": "r²SCAN+U", "program": "dft", "energy_above_hull_meV_per_atom": 189, "magnetic_order": "ferromagnetic"}, "notes_on_the_results": {"notes": ["In 10²¹ V/m², Vzz comes out as +33.0 (asymmetry 0.47) at Pa. That isn't given as a value, since the f shell may be partly filled, and this calculation can't be relied on for which of its orbitals are filled.", "By Löwdin's projections, Mn's d orbitals hold 5.03 electrons, and dxy + dx²−y² − (dxz + dyz)/2 − dz² is +0.38, with z along the axis of Vzz. These counts move charge from anions to cations, so they compare only between sites with like neighbours, and to about 0.03 electron. A positive imbalance makes Vzz more positive, but uneven p orbitals, which aren't counted, often outweigh it.", "Where the asymmetry is near 1, Vzz's sign and axis say little.", "The remaining notes are on the crystal's structure and ground state.", "The electrons with a U may settle in several states, and this is the lowest that a search found in this cell."]}, "run_times": {"this_property": ["r²SCAN+U single point with electric field gradients (16 atoms, 160 k-points, spin-polarised): 50 s on 16 vCPUs (Intel Xeon).", "r²SCAN+U single point (16 atoms, 160 k-points, spin-polarised): 56 s on 16 vCPUs (AMD EPYC).", "Together these used 28 vCPU-minutes."]}}